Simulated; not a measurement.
{"formula": "ScPd2Sb", "space_group": "Pmmn", "property": "electric field gradients and quadrupole couplings", "method": {"name": "r²SCAN", "program": "our DFT code", "known_error": "In our tests on 74 crystals, 83 quadrupole couplings of various elements lay typically 10% from the measured ones, and within 25% four times in five, though small ones can be far off."}, "notes": ["The gradients are for atoms at rest. Vzz is the tensor's principal value of largest size. A coupling is the size of eQVzz/h, for the isotope's tabulated quadrupole moment Q (Stone, IAEA, INDC(NDS)-0833, 2021).", "Spin–orbit coupling is left out, which can move the gradients at and beside Sb. In our tests it moved some heavy elements' by next to nothing, and Bi's in Bi₂Se₃ by over half.", "The gradient at Pd is what is left of large parts that cancel. In our repeats of gradients over 0.3 × 10²¹ V/m² that passed our other checks, our DFT code's and VASP's sizes differed by over a quarter at 3 of 36 sites of Pd and 12 of 55 of Pt."], "caution": "Some of these results are doubtful; see the notes after them.", "values": {"sites": {"Sc": {"Vzz_1e21_V_per_m2": 1.22, "asymmetry": 0.81, "isotope": "45Sc", "quadrupole_coupling_size_MHz": 6.47, "highest_NQR_line_MHz": 1.29}, "Pd": {"Vzz_1e21_V_per_m2": 2.73, "asymmetry": 0.43, "isotope": "105Pd", "quadrupole_coupling_size_MHz": 43.5, "highest_NQR_line_MHz": 12.6}, "Sb": {"Vzz_1e21_V_per_m2": -17.9, "asymmetry": 0.15, "Vzz_axis": "along b (towards a neighbouring Sc)", "isotope": "121Sb", "quadrupole_coupling_size_MHz": 235, "highest_NQR_line_MHz": 70.3}}}, "structure": {"origin_choice": 2, "cell": {"a": 4.822, "b": 5.976, "c": 4.91}, "sites": [["Sc", "2a", 0.25, 0.25, 0.2052], ["Pd", "4e", 0.25, 0.0031, 0.686], ["Sb", "2b", 0.25, 0.75, 0.207]], "relaxed_in": "r²SCAN", "starting_structure": "a calculated one from the Alexandria database"}, "ground_state": {"method": "r²SCAN", "program": "our DFT code", "energy_above_hull_meV_per_atom": 78, "magnetic_order": "none"}, "notes_on_the_results": {"notes": ["By Löwdin's projections, Sb's p orbital along the axis of Vzz holds 1.34 electrons, and the two across it 1.22 each on average. These counts move charge from anions to cations, so they compare only between sites with like neighbours, and to about 0.03 electron. In our tests an imbalance of under 0.2 electron followed the gradient poorly.", "At Sc and Pd, a coarser mesh of k-points may change the gradient by up to a quarter, or by 0.04 × 10²¹ V/m² where it is small.", "Where the asymmetry is near 1, Vzz's sign and axis say little."]}, "run_times": {"this_property": ["Our DFT code, r²SCAN single point with electric field gradients, 2 runs (8 atoms): 14 s (1,386 k-points) and 23 s (2,860 k-points) on 16 vCPUs (AMD EPYC).", "Our DFT code, r²SCAN single point (8 atoms, 588 k-points): 25 s on 4 vCPUs (AMD EPYC).", "Together these used 12 vCPU-minutes."]}}